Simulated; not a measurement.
{"formula": "SrNiSn3", "space_group": "I4mm", "property": "relaxed structure and formation energy", "method": {"name": "r²SCAN", "program": "dft", "known_error": "On alloys and other crystals with few anions or none in our tests, it missed measured formation enthalpies by 0.05 eV per atom and volumes by 1.5% on average."}, "notes": ["A learned potential took the relaxation's first steps, and DFT finished it. No distortion of lower symmetry was looked for, except any that an order of spins or orbitals brings, so the crystal may be unstable against one.", "The values with spin–orbit coupling rest on a further run, with no atom moved. All the others leave it out.", "The hull is built from a list of measured and predicted phases of these elements, in the same method. Most of those were relaxed by a learned potential and then loosely by DFT, which in a few left the potential's cell as it was.", "In our tests the cohesive energies of 22 transition metals missed by 0.4 eV per atom on average, and a compound carries its elements' errors in proportion.", "The states at the Fermi level are averaged over about 0.1 eV.", "A label such as Sn1 counts that element's sites, in the structure's order.", "Our list of phases has no other structure of this formula, so none was compared.", "r²SCAN puts grey tin, the reference for Sn, about 0.1 eV per atom too far below white tin, the metal (against the real difference in Mehl et al., arXiv:2010.07168). So a metal's formation energy can be about 0.1 eV too high for each Sn atom, as our fit to measured intermetallics also finds, with a wide scatter. That changes its energy above the hull only where elemental Sn is a competing phase."], "values": {"formation_energy_eV_per_atom": -0.439, "energy_above_hull_meV_per_atom": 7, "cohesive_energy_eV_per_atom": 3.69, "band_gap_eV": 0.0, "states_at_fermi_level_per_eV_per_atom": 0.34, "unenhanced_sommerfeld_coefficient_mJ_per_K2_per_mol_of_atoms": 0.81, "density_g_per_cm3": 6.8, "volume_Å3_per_atom": 24.53, "magnetic_order": "none", "formation_energy_with_spin_orbit_eV_per_atom": -0.439, "band_gap_with_spin_orbit_eV": 0.0, "states_at_fermi_level_with_spin_orbit_per_eV_per_atom": 0.33, "dimensions_of_bonding": 3, "is_polar": true, "nearest_neighbours_Å": {"Ni–Sn": 2.49, "Sr–Sn": 3.43}, "neighbours": {"Sr": "12 Sn (4 at 3.43, 4 at 3.61 and 4 at 3.62 Å) and 5 Ni (1 at 3.72 and 4 at 3.78 Å)", "Ni": "5 Sn (1 at 2.49 and 4 at 2.57 Å) and 5 Sr (1 at 3.72 and 4 at 3.78 Å)", "Sn1": "1 Ni at 2.49 Å, 4 Sn at 3.09 Å and 4 Sr at 3.43 Å", "Sn2": "2 Ni at 2.57 Å (135° apart), 6 Sn (2 at 3.09 and 4 at 3.35 Å) and 4 Sr (2 at 3.61 and 2 at 3.62 Å) [distorted cuboctahedron]"}, "lowest_mixture_of_other_formulas": [{"formula": "SrSn2", "space_group": "P6_3mc", "share_of_atoms": 0.6, "formation_energy_eV_per_atom": -0.604, "structure_is_by_analogy": true}, {"formula": "NiSn", "space_group": "P6_3/mmc", "share_of_atoms": 0.4, "formation_energy_eV_per_atom": -0.21}], "energy_above_that_mixture_meV_per_atom": 7}, "measured": ["Measured at an unlisted temperature: a = 4.740 Å and c = 10.880 Å (Dörrscheidt and Schäfer, Journal of the Less-Common Metals 58, 209, 1978; COD 1523462). The relaxed volume is 0.3% larger. In the measured cell, the relaxed fractional coordinates put every atom within 0.02 Å of its measured place.", "Measured: band gap 0 eV (a metal, no gap).", "Measured: volume 24.44 Å³/atom (diffraction)."], "structure": {"cell": {"a": 4.74, "c": 10.917}, "sites": [["Sr", "2a", 0, 0, 0], ["Ni", "2a", 0, 0, 0.3406], ["Sn", "2a", 0, 0, 0.5687], ["Sn", "4b", 0, 0.5, 0.2497]], "relaxed_in": "r²SCAN", "before_relaxation": {"source": "a measured one from the Crystallography Open Database", "space_group": "I4mm", "cell": {"a": 4.74, "c": 10.88}, "sites": [["Sr", "2a", 0, 0, 0], ["Ni", "2a", 0, 0, 0.341], ["Sn", "2a", 0, 0, 0.571], ["Sn", "4b", 0, 0.5, 0.25]]}}, "notes_on_the_results": {"notes": ["The formation energy is relative to fcc Sr (ferromagnetic in r²SCAN, unlike the real metal; the moments lower it by about 8 meV per atom), ferromagnetic fcc Ni and grey Sn.", "The relaxed crystal is itself among the listed phases, one from the Materials Project, and the Materials Project or the COD lists a sample in its space group.", "No lower state came from starting with parallel or opposed spins."]}, "run_times": {"relaxation_and_ground_state": ["r²SCAN single point, 8 runs: from 7 s (5 atoms, 256 k-points, light settings) to 92 s (10 atoms, 128 k-points, spin-polarised, light settings) on 4 vCPUs, summing to 4.5 min.", "r²SCAN single point (10 atoms, 128 k-points, spin-polarised, light settings): 46 s on 16 vCPUs (Intel Xeon).", "r²SCAN relaxation (5 atoms, 400 k-points, 6 steps): 43 s on 4 vCPUs (AMD EPYC).", "r²SCAN single point with band energies (5 atoms, 400 k-points, bands at 153 k-points): 19 s on 4 vCPUs (AMD EPYC).", "r²SCAN single point with density of states (5 atoms, 147 k-points, 1,176-point k-mesh for the density of states): 10 s on 4 vCPUs (AMD EPYC).", "r²SCAN+SOC single point with density of states (5 atoms, 147 k-points, 1,176-point k-mesh for the density of states): 47 s on 16 vCPUs (Intel Xeon).", "Together these used 47 vCPU-minutes."]}}